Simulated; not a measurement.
{"formula": "MoMn4Ga", "space_group": "F-43m", "property": "Bader charges", "method": {"name": "r²SCAN, with Bader's analysis of the density", "program": "our DFT code", "known_error": "In our tests on over 100 crystals, our DFT code's and VASP's mean charges of an element differed by 0.01 e in the median, and by about 0.3 e at most, in perchlorates, where our DFT code's match a calculation with all the electrons."}, "notes": ["A Bader charge is not an oxidation state: in a salt it's usually smaller, and in an alloy it also counts how the atoms share the space.", "Our own script averages the atoms' charges, and gives any maximum of the density on a bond between two like atoms of a non-metal or metalloid to those atoms.", "Electrons between the atoms, as in an electride, count as an atom's unless the density has a maximum there.", "The remaining notes are on the crystal's structure and ground state.", "r²SCAN can give a metal moments that are too large, or that the real one lacks, and can choose the wrong order."], "caution": "The crystal's structure or ground state is in some doubt; see the notes after the results.", "structure": {"cell": {"a": 6.763}, "sites": [["Mo", "4a", 0, 0, 0], ["Mn", "16e", 0.6239, 0.6239, 0.6239], ["Ga", "4c", 0.25, 0.25, 0.25]], "relaxed_in": "r²SCAN", "starting_structure": "a calculated one from the Alexandria database"}, "values": {"mean_charges_e": {"Mo": 0.2, "Mn": -0.05, "Ga": 0.01}, "mean_basin_volumes_Å3": {"Mo": 16.3, "Mn": 11.7, "Ga": 14.1}}, "ground_state": {"method": "r²SCAN", "program": "our DFT code", "energy_above_hull_meV_per_atom": 254, "magnetic_order": "antiferromagnetic"}, "notes_on_the_results": {"notes": ["The remaining notes are on the crystal's structure and ground state.", "In its magnetic order, a distortion strains the crystal by up to 0.7% and shifts atoms by up to 0.04 Å, which is averaged out in the structure that is given."]}, "run_times": {"this_property": ["Our DFT code, r²SCAN single point with Bader charges (12 atoms, 864 k-points, spin-polarised): 77 s on 16 vCPUs (Intel Xeon)."]}}